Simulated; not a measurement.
{"material": "amorphous In₀.₇Ga₀.₃O₁.₅ on GaN", "family": "amorphous insulators on GaN and silicon carbide", "design": {"channel": "GaN", "host": "In", "guest": "Ga", "share": 0.3, "nitrogen": 0}, "what": "one cell of amorphous In₀.₇Ga₀.₃O₁.₅", "formula": "Ga15In35O75", "method": "Quenched from the melt with the learned potential PET-MAD, which also gave the vibrations, and relaxed with its cell in r²SCAN (our DFT code). The gap with vibrations is from one snapshot, so its difference from the gap at rest is noisy. A gap is at Γ. It passes over one filled level for every 20 anions, and up to as many empty ones that are spread over fewer than ten atoms. The optical permittivity is from r²SCAN in VASP.", "check_against_measurements": {"summary": "Barriers for holes were compared with 18 photoemission values from three groups, mostly of simple oxides on GaN. A change of insulator within one group's values was 0.63 eV off, against 1.03 eV for predicting no change, but among the metal oxides alone it was hardly better than predicting no change. Barriers for electrons failed the same check (1.6 eV off, no better than no change), and oxynitrides, the interface's own dipole and the other properties are unchecked.", "properties": {"barrier for holes": {"bar": "missed, with an error in a change of 0.63 eV, where 0.5 was allowed and predicting no change gives 1.03", "least_change_taken_as_resolved": "0.65 eV"}}, "failed": {"barrier for electrons": "an error in a change of 1.63 eV, against a bar of 0.50 and 1.60 for predicting no change"}}, "known_limit": "Against 12 measured cases on GaN and SiC, ten of this method's conduction edges were within about 0.8 eV, as often high as low. MgO's was about 3 eV too low, and that of an oxide of Al and Ti 1.5 eV too high. So a change in the barrier for electrons between insulators was no better than predicting none.", "caveats": ["By our own rule, a cell is partly crystallised if its cations' strongest Bragg peak is over half a perfect crystal's. Glassy ones have 0.15 to 0.4 of it, and some lie between.", "The hybrid's gaps of these glasses can miss those of real films by about 2 eV either way. Silica's is 9.9 eV against a measured 8.9 (Afanas'ev and Stesmans, 2000), and MgO's barriers on GaN are 2.3 eV for holes and 0.1 for electrons, against a measured 1.2 and 2.8 (Supardan and colleagues, 2019)."], "quench_ps": 13.8, "partly_crystallised": false, "density_g_cm3": 6.218, "optical_permittivity_zz": 4.191, "gap_ev": {"r2scan": 1.48, "hse06": 2.49, "dielectric_dependent_pbe0": 3.106, "dielectric_dependent_pbe0_with_vibrations": 2.965}, "cations": {"Ga": {"anions_around": 4.467, "median_bond_angstrom": 1.883}, "In": {"anions_around": 5.343, "median_bond_angstrom": 2.141}}, "largest_force_left_ev_angstrom": 0.043, "structure_from_learned_potential": {"lattice_angstrom": [[11.854, 0.0, 0.0], [0.0, 11.854, 0.0], [0.0, 0.0, 11.854]], "sites_fractional": [["O", 0.7792, 0.6909, 0.5591], ["O", 0.9774, 0.5243, 0.5309], ["O", 0.0649, 0.238, 0.1464], ["O", 0.6629, 0.5126, 0.9785], ["Ga", 0.4037, 0.7384, 0.9546], ["O", 0.5985, 0.7686, 0.1919], ["In", 0.4269, 0.0168, 0.8407], ["O", 0.0581, 0.9351, 0.7182], ["Ga", 0.0013, 0.8792, 0.0425], ["O", 0.7654, 0.3807, 0.5382], ["O", 0.7904, 0.1811, 0.0731], ["O", 0.6422, 0.9847, 0.2077], ["In", 0.1994, 0.5886, 0.8731], ["O", 0.5015, 0.5711, 0.1534], ["In", 0.072, 0.3815, 0.0461], ["O", 0.0343, 0.7626, 0.1503], ["Ga", 0.0084, 0.6182, 0.1117], ["Ga", 0.2367, 0.7397, 0.4029], ["Ga", 0.4289, 0.9322, 0.5405], ["Ga", 0.8754, 0.452, 0.6181], ["In", 0.1052, 0.625, 0.6042], ["In", 0.3114, 0.1851, 0.6507], ["In", 0.6129, 0.4491, 0.4989], ["In", 0.0569, 0.072, 0.8276], ["O", 0.8611, 0.111, 0.316], ["In", 0.4122, 0.1477, 0.1329], ["In", 0.8124, 0.2543, 0.4255], ["O", 0.1333, 0.1784, 0.665], ["Ga", 0.2567, 0.9236, 0.0103], ["O", 0.3106, 0.0029, 0.6215], ["O", 0.0768, 0.514, 0.7508], ["In", 0.173, 0.1526, 0.032], ["O", 0.3727, 0.8423, 0.0753], ["O", 0.7011, 0.5493, 0.3675], ["In", 0.0297, 0.4942, 0.3571], ["O", 0.1698, 0.8588, 0.3282], ["In", 0.9377, 0.1162, 0.15], ["Ga", 0.8688, 0.1913, 0.6738], ["O", 0.827, 0.7866, 0.3293], ["O", 0.3381, 0.4102, 0.2337], ["O", 0.3668, 0.8472, 0.8439], ["O", 0.8818, 0.0988, 0.7963], ["In", 0.3083, 0.4095, 0.4091], ["In", 0.6317, 0.52, 0.8075], ["O", 0.8972, 0.3728, 0.3299], ["O", 0.482, 0.0484, 0.0052], ["O", 0.3078, 0.6299, 0.0042], ["O", 0.9347, 0.1576, 0.5238], ["O", 0.097, 0.6578, 0.4024], ["O", 0.0282, 0.0389, 0.008], ["O", 0.5917, 0.7464, 0.4496], ["Ga", 0.0517, 0.8072, 0.8178], ["In", 0.3545, 0.3314, 0.8902], ["O", 0.223, 0.7736, 0.559], ["O", 0.3154, 0.2561, 0.0391], ["O", 0.8019, 0.491, 0.7501], ["O", 0.7061, 0.401, 0.1795], ["O", 0.4091, 0.1144, 0.3049], ["O", 0.2466, 0.0426, 0.9027], ["In", 0.7641, 0.8533, 0.1778], ["O", 0.3643, 0.6187, 0.777], ["In", 0.6761, 0.1523, 0.2102], ["In", 0.483, 0.7507, 0.317], ["In", 0.5468, 0.9043, 0.0771], ["O", 0.4552, 0.81, 0.6337], ["In", 0.3965, 0.4813, 0.6661], ["O", 0.1354, 0.3646, 0.4033], ["O", 0.2802, 0.5288, 0.5402], ["Ga", 0.3268, 0.7594, 0.7117], ["O", 0.9642, 0.7169, 0.7133], ["O", 0.5501, 0.2525, 0.1364], ["O", 0.5552, 0.7462, 0.9712], ["O", 0.3826, 0.8797, 0.3998], ["O", 0.1215, 0.5156, 0.1616], ["O", 0.6773, 0.6833, 0.7905], ["O", 0.5352, 0.0449, 0.5468], ["In", 0.0035, 0.7972, 0.32], ["O", 0.4956, 0.405, 0.8106], ["In", 0.5832, 0.2438, 0.7395], ["In", 0.866, 0.8322, 0.6174], ["In", 0.1104, 0.219, 0.4887], ["In", 0.5241, 0.4085, 0.2131], ["O", 0.0362, 0.627, 0.9571], ["O", 0.6964, 0.2652, 0.8744], ["O", 0.6522, 0.2194, 0.3693], ["Ga", 0.7347, 0.6959, 0.4123], ["In", 0.6167, 0.7321, 0.6333], ["O", 0.9185, 0.9399, 0.1693], ["Ga", 0.893, 0.0218, 0.4422], ["O", 0.4924, 0.3923, 0.3882], ["O", 0.9145, 0.4319, 0.9853], ["Ga", 0.6705, 0.0194, 0.6353], ["O", 0.9844, 0.8965, 0.4817], ["O", 0.7665, 0.7157, 0.0578], ["O", 0.1487, 0.0614, 0.4306], ["Ga", 0.8, 0.4786, 0.269], ["In", 0.1069, 0.3405, 0.7605], ["O", 0.3147, 0.2417, 0.4866], ["In", 0.7462, 0.8027, 0.8923], ["O", 0.5151, 0.3126, 0.5926], ["O", 0.9223, 0.8414, 0.908], ["In", 0.1469, 0.942, 0.5639], ["O", 0.4134, 0.1849, 0.7916], ["O", 0.2012, 0.423, 0.9303], ["In", 0.9249, 0.5584, 0.8466], ["O", 0.2534, 0.0309, 0.1382], ["In", 0.7363, 0.0953, 0.9073], ["O", 0.9161, 0.5759, 0.2335], ["O", 0.2809, 0.3545, 0.7241], ["O", 0.0826, 0.2352, 0.8974], ["In", 0.4927, 0.1997, 0.4445], ["O", 0.7775, 0.9666, 0.5253], ["O", 0.9478, 0.3238, 0.6788], ["In", 0.3056, 0.5634, 0.1631], ["Ga", 0.6227, 0.6401, 0.0721], ["O", 0.7183, 0.8817, 0.7114], ["O", 0.7086, 0.9433, 0.9883], ["O", 0.1765, 0.7245, 0.7602], ["In", 0.2715, 0.002, 0.3151], ["O", 0.1349, 0.8432, 0.9595], ["O", 0.3346, 0.6589, 0.3136], ["O", 0.5614, 0.5521, 0.6314], ["O", 0.5984, 0.0601, 0.7819], ["O", 0.7214, 0.1729, 0.6324], ["In", 0.7523, 0.3609, 0.013]]}, "structure_after_r2scan": {"lattice_angstrom": [[11.868, -0.238, 0.152], [-0.238, 12.13, -0.007], [0.152, -0.007, 11.627]], "sites_fractional": [["O", 0.7709, 0.6963, 0.5572], ["O", 0.9693, 0.5258, 0.5407], ["O", 0.0652, 0.2325, 0.1485], ["O", 0.6749, 0.5037, 0.971], ["Ga", 0.3935, 0.7324, 0.9395], ["O", 0.6054, 0.7458, 0.1831], ["In", 0.4254, 0.0226, 0.8323], ["O", 0.08, 0.9503, 0.7165], ["Ga", 0.0042, 0.8788, 0.0394], ["O", 0.7595, 0.3867, 0.5639], ["O", 0.7798, 0.1594, 0.0736], ["O", 0.6329, 0.9613, 0.2088], ["In", 0.1771, 0.5893, 0.8824], ["O", 0.4902, 0.5484, 0.1214], ["In", 0.0643, 0.3802, 0.0556], ["O", 0.0405, 0.7669, 0.1553], ["Ga", 0.0278, 0.6199, 0.1347], ["Ga", 0.2397, 0.7346, 0.4047], ["Ga", 0.4317, 0.9397, 0.5371], ["Ga", 0.8768, 0.4543, 0.644], ["In", 0.0902, 0.6359, 0.611], ["In", 0.3146, 0.1944, 0.6513], ["In", 0.612, 0.445, 0.5022], ["In", 0.0623, 0.0827, 0.8237], ["O", 0.854, 0.1125, 0.3077], ["In", 0.4283, 0.1415, 0.1179], ["In", 0.8055, 0.2588, 0.447], ["O", 0.1346, 0.1882, 0.6635], ["Ga", 0.2616, 0.9224, 0.0011], ["O", 0.3138, 0.0136, 0.611], ["O", 0.096, 0.5146, 0.7428], ["In", 0.1803, 0.1537, 0.036], ["O", 0.374, 0.8449, 0.0696], ["O", 0.702, 0.5438, 0.3741], ["In", 0.0281, 0.4914, 0.3697], ["O", 0.1743, 0.8606, 0.349], ["In", 0.9341, 0.1115, 0.1396], ["Ga", 0.875, 0.1887, 0.6785], ["O", 0.8268, 0.7795, 0.3223], ["O", 0.3375, 0.41, 0.2365], ["O", 0.3594, 0.8562, 0.8429], ["O", 0.8826, 0.0942, 0.7988], ["In", 0.3129, 0.4128, 0.4145], ["In", 0.6367, 0.5199, 0.7954], ["O", 0.8902, 0.3725, 0.3394], ["O", 0.5057, 0.0454, 0.9931], ["O", 0.2825, 0.6461, 0.0117], ["O", 0.9394, 0.1618, 0.5199], ["O", 0.0959, 0.6597, 0.4099], ["O", 0.0342, 0.0391, 0.0047], ["O", 0.5898, 0.7428, 0.4431], ["Ga", 0.0548, 0.8204, 0.8033], ["In", 0.3522, 0.3382, 0.8935], ["O", 0.2302, 0.7776, 0.5626], ["O", 0.3289, 0.2532, 0.0423], ["O", 0.8136, 0.5077, 0.7761], ["O", 0.6967, 0.4209, 0.1798], ["O", 0.4224, 0.1142, 0.2958], ["O", 0.2549, 0.0473, 0.9029], ["In", 0.7631, 0.8399, 0.1686], ["O", 0.3674, 0.6399, 0.7871], ["In", 0.6762, 0.125, 0.2266], ["In", 0.4855, 0.7654, 0.3119], ["In", 0.5463, 0.8928, 0.0635], ["O", 0.455, 0.821, 0.6321], ["In", 0.3903, 0.5, 0.6785], ["O", 0.1362, 0.3728, 0.4194], ["O", 0.3012, 0.5382, 0.5351], ["Ga", 0.3196, 0.7682, 0.7086], ["O", 0.9758, 0.751, 0.6796], ["O", 0.5704, 0.2482, 0.1332], ["O", 0.5441, 0.7371, 0.9666], ["O", 0.392, 0.8889, 0.3924], ["O", 0.1239, 0.5111, 0.182], ["O", 0.6645, 0.6858, 0.7855], ["O", 0.542, 0.0484, 0.5356], ["In", 0.0047, 0.7968, 0.3276], ["O", 0.4936, 0.4151, 0.8115], ["In", 0.5871, 0.2415, 0.7359], ["In", 0.858, 0.8399, 0.5982], ["In", 0.1184, 0.2175, 0.4812], ["In", 0.5192, 0.4021, 0.2095], ["O", 0.019, 0.5957, 0.9793], ["O", 0.692, 0.2523, 0.8748], ["O", 0.6555, 0.2203, 0.3699], ["Ga", 0.7307, 0.6895, 0.4077], ["In", 0.6068, 0.7351, 0.6284], ["O", 0.9123, 0.9353, 0.1598], ["Ga", 0.8941, 0.032, 0.4334], ["O", 0.4951, 0.3857, 0.3873], ["O", 0.8937, 0.401, 0.0243], ["Ga", 0.6715, 0.0217, 0.6246], ["O", 0.9811, 0.9111, 0.4711], ["O", 0.7688, 0.6964, 0.0333], ["O", 0.1534, 0.0657, 0.419], ["Ga", 0.8012, 0.4754, 0.2736], ["In", 0.1079, 0.347, 0.7569], ["O", 0.3138, 0.2442, 0.4814], ["In", 0.7546, 0.8023, 0.8719], ["O", 0.519, 0.301, 0.591], ["O", 0.9278, 0.8341, 0.9028], ["In", 0.1516, 0.9418, 0.5493], ["O", 0.4158, 0.1908, 0.7933], ["O", 0.206, 0.4298, 0.95], ["In", 0.8522, 0.5522, 0.9463], ["O", 0.2623, 0.0305, 0.1335], ["In", 0.7245, 0.0838, 0.9063], ["O", 0.9195, 0.5762, 0.247], ["O", 0.2852, 0.3592, 0.7264], ["O", 0.0954, 0.2396, 0.8984], ["In", 0.491, 0.2019, 0.4396], ["O", 0.7725, 0.9706, 0.5099], ["O", 0.9433, 0.3244, 0.6925], ["In", 0.308, 0.5568, 0.1581], ["Ga", 0.6134, 0.6309, 0.0587], ["O", 0.7188, 0.8869, 0.7055], ["O", 0.7123, 0.9274, 0.9839], ["O", 0.1709, 0.7247, 0.7675], ["In", 0.2802, 0.0015, 0.3097], ["O", 0.1348, 0.8461, 0.9561], ["O", 0.3374, 0.6678, 0.3041], ["O", 0.5583, 0.5541, 0.628], ["O", 0.5975, 0.0591, 0.7707], ["O", 0.7317, 0.1724, 0.6233], ["In", 0.7249, 0.3294, 0.0312]]}, "run_times": ["r²SCAN and HSE06 on the channel's crystal in our DFT code (4 atoms): 11 s on 16 vCPUs (Intel Xeon).", "melt, quench and vibrations of the glass with PET-MAD, 6 runs (125 atoms): 2,490 to 2,664 s each on 4 vCPUs (AMD EPYC).", "r²SCAN relaxation of the glass in our DFT code, 6 runs (125 atoms): 213 to 1,083 s each on 16 vCPUs (AMD EPYC, Intel Xeon).", "levels of the glass in our DFT code, once with HSE06 and twice with dielectric-dependent PBE0, 6 runs (125 atoms): 393 to 873 s each on 16 vCPUs (AMD EPYC, Intel Xeon).", "melt and quench of the insulator on the channel with PET-MAD, 10 runs (302 atoms): 682 to 2,170 s each on 16 vCPUs (AMD EPYC, Intel Xeon).", "r²SCAN relaxation of the stack in our DFT code, 10 runs (392 atoms): 520 to 2,095 s each on 16 vCPUs (AMD EPYC, Intel Xeon)."]}